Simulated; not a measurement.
{"what": "The least recoil energy that knocks InF off a surface, as in sputtering and in the ion step of plasma atomic layer etching", "surface": "fluorinated bixbyite In₂O₃(111), with 3.4 bridging F per nm²", "kick": "It's given to the group InF, led by its In, with ligands that it shared with its neighbours, along the outward normal. All its atoms get the same velocity, whereas a real collision usually hits one. Of a recoil of the In alone, only 86% would be the motion of the group as a whole, so its threshold could be quite different.", "series": "Other records change the material, its ending, the modifier, its coverage, the kicked atoms or the angle.", "method": "Born–Oppenheimer molecular dynamics in plane-wave PAW DFT, with r²SCAN in VASP, a cutoff of 400 eV and no dipole correction. It has Γ alone, Gaussian smearing of 0.08 eV, whose free energy it follows, and the PAW files F, In_d and O.", "search": "The kicked atoms are given one common velocity, and the rest start still, at 0 K. Velocity Verlet moves them on VASP's forces, with no thermostat and a time step that keeps each move under about 0.1 Å. As bonds stretch, the electrons are solved again from spin-polarised starts, and a lower state is taken. A trial near the threshold then goes back to about where that state became the lower. The energy that it still gains is added to the outward motion of the kicked atoms and their ligands. A trial ends once the leading atom has turned back, or has come clear, with whatever it carries, by 2.5 Å more than the covalent radii's sum and at least 4 Å, or by 0.8 Å less once it's over the whole slab and pulled by under 0.2 eV/Å. One that does neither in 1.6 ps or 700 steps, or that nears the slab's next image, counts as not leaving. One that is clear counts as leaving if it has energy to spare. That is its kinetic energy along the normal, less the binding that remains and the numerical drift of the total energy, of which a hot molecule, or one with atoms that weren't kicked, is charged only its rise's share. The binding comes from the slab and the fragment calculated apart, each neutral and as it stands. Kicks are tried until one that takes it off and one that doesn't lie within 6%. That assumes that a stronger kick never does less, which can fail where the atom runs into others or can take them with it. Where that seemed likely, a weaker kick was tried too.", "limits": "This is one site and one direction, and counts only the first flight. What leaves is taken to be neutral, and the electrons stay in their lowest state that was found. Their total spin is free to change, which a real flight may be too quick for, and would then cost more. There are no vibrations, which would spread the threshold, and no spin–orbit coupling, which would lower it for a heavy open-shell atom. It isn't the ion energy at which sputtering begins, since an ion passes on only part of its energy, and that has to be turned outwards.", "check_against_measurements": "Three thresholds in r²SCAN were checked against electron-beam damage. A threshold's largest part is the energy to free an atom, which was checked by 24 elements' cohesive energies, without zero-point or spin–orbit terms. In r²SCAN those are a mean of 0.36 eV (6%) off, and the differences between elements 0.51 eV (25%), of which 94% have the right sign. The three thresholds meet the marks that were set beforehand, and those differences miss theirs, of 20%. Neither check has a surface of this sort, so it's unchecked.", "slab": "In₄₈F₁₂O₆₆, over 178 Å². The slab was cut from the bulk crystal, with 3 trilayers, of which the lowest is held. Some of the top layer's O were each exchanged for two F, at places that were sought with the learned potential PET-MAD and ranked in r²SCAN+rVV10. Its back has the same ending, which is held too. Its lattice is r²SCAN+rVV10's, from our DFT code. Its free atoms were relaxed in r²SCAN in VASP, to a largest force of 0.04 eV/Å.", "threshold_in_r²SCAN": {"eV": 12.6, "between_eV": [12.27, 12.94], "found": "as the middle of those two kicks, to within 2.7%", "the_In_leaves_just_above_it_as": "InF₃"}, "the_kicked_atoms": {"about": "In r²SCAN, before the kick. Bonds are judged by distance, up to 1.25 times the covalent radii's sum, but none is counted between a compound's cations, and only one for an H on a non-metal. Bader's charges scatter by about 0.1 e between like atoms.", "kicked_mass_Da": 133.8, "depth_of_the_In_under_the_highest_atom_Å": 1.5, "bonds_to_the_rest_Å": {"In–O": [2.11, 2.11, 2.11], "In–F": [2.22, 2.22], "F–In": [2.29, 2.46]}, "bonds_within_the_group_Å": {"In–F": [2.22]}, "in_the_way": "Going straight, a kicked In would pass 1.88 Å from F 122. They're 2.22 Å apart at rest, and their covalent radii sum to 1.99. That atom is carried off too.", "Bader_charges_e": {"the_kicked_In": 2.0, "the_whole_group": 1.22, "mean_of_the_atoms_that_hold_it": {"F": -0.78, "In": 1.96, "O": -1.27}}, "the_slab's_gap_on_these_k_points_eV": 1.75}, "frozen_removal_energy": {"about": "The energy to take the kicked atoms far away with every atom frozen, theirs and the slab's, as single points on the r²SCAN structure. The slab and the free atoms are each neutral, and each the lowest that a few starting spins led to. The other methods start from r²SCAN's electronic states, and only rVV10 has long-range dispersion. Nothing relaxes, so it's more than a desorption energy.", "eV": {"r²SCAN": 9.99, "r²SCAN+rVV10": 10.39, "PBEsol": 9.56, "RPBE": 7.45, "HSE06": 9.91}, "the_methods": "agree that it costs energy", "spread_eV": 2.93, "spread_%_of_r²SCAN's": 29.4, "moments_in_r²SCAN_μB": {"free InF": 0, "the slab that is left": 2.0}}, "trials_in_r²SCAN": [{"kick_eV": 12.27, "outcome": "the In turned back", "after_fs": 256, "steps_calculated": 90, "highest_rise_of_the_group's_centre_Å": 3.8, "drift_of_the_total_energy_%_of_the_kick": 2.6}, {"kick_eV": 12.94, "outcome": "InF₃ leaves", "after_fs": 295, "steps_calculated": 104, "highest_rise_of_the_group's_centre_Å": 5.05, "kinetic_energy_along_the_normal_eV": 0.42, "binding_that_remains_eV": 0.13, "spare_eV": 0.09, "drift_of_the_total_energy_%_of_the_kick": 2.8}, {"kick_eV": 14.28, "outcome": "InF₃ leaves", "after_fs": 194, "steps_calculated": 74, "highest_rise_of_the_group's_centre_Å": 4.96, "kinetic_energy_along_the_normal_eV": 2.56, "binding_that_remains_eV": 0.15, "spare_eV": 2.22, "drift_of_the_total_energy_%_of_the_kick": 1.8}], "the_slowest_flight_that_left": {"about": "In r²SCAN, after the kick of 12.94 eV. The rise, the kinetic energy and the pull are along the normal, for the centre of mass of the kicked atoms with any ligands that hung on them, less any that have broken away. Their moment is that within the PAW spheres, which hold only part of it.", "columns": ["fs", "rise_Å", "kinetic_energy_eV", "the_cell's_potential_energy_eV", "pull_back_eV_per_Å", "moment_μB"], "rows": [[13.62, 0.57, 11.22, 1.51, 5.2, 0.0], [25.08, 1.01, 8.92, 2.94, 5.15, 0.0], [40.47, 1.52, 6.54, 4.85, 4.27, 0.0], [57.73, 2.01, 4.57, 6.72, 3.85, 0.0], [80.47, 2.52, 2.82, 7.89, 2.47, 0.0], [107.47, 3.03, 2.22, 9.15, 1.57, 0.0], [139.3, 3.53, 1.22, 9.75, 1.56, 0.0], [178.28, 4.03, 1.13, 9.83, 1.18, 0.0], [226.28, 4.51, 0.59, 10.58, -1.37, 0.0], [289.28, 5.01, 0.37, 10.38, -2.55, 0.0]], "hardest_pull_eV_per_Å": 5.37, "at_a_rise_of_Å": 0.75, "as_InF₃_comes_clear": {"angle_from_the_normal_deg": 29, "kinetic_energy_of_its_sideways_motion_eV": 0.13, "kinetic_energy_of_its_rotation_and_vibration_eV": 0.96, "kinetic_energy_of_the_slab_eV": 1.61, "largest_move_of_an_atom_of_the_slab_Å": 1.4}}, "tests_of_the_method": {"The frozen removal energy in r²SCAN on a shifted 2×2 mesh": {"eV": 10.02, "difference_eV": 0.03, "difference_%": 0.3}}, "structure": {"about": "In Å, with atoms counted from 0.", "cell": [[14.324, 0.0, 0.0], [-7.162, 12.405, 0.0], [0.0, 0.0, 22.6]], "symbols": ["F", "F", "F", "F", "F", "F", "O", "O", "O", "O", "O", "O", "O", "O", "O", "In", "In", "In", "In", "In", "In", "In", "In", "In", "In", "In", "In", "In", "In", "In", "In", "O", "O", "O", "O", "O", "O", "O", "O", "O", "O", "O", "O", "O", "O", "O", "O", "O", "O", "O", "O", "O", "O", "O", "O", "In", "In", "In", "In", "In", "In", "In", "In", "In", "In", "In", "In", "In", "In", "In", "In", "O", "O", "O", "O", "O", "O", "O", "O", "O", "O", "O", "O", "O", "O", "O", "O", "O", "O", "O", "O", "O", "O", "O", "O", "In", "In", "In", "In", "In", "In", "In", "In", "In", "In", "In", "In", "In", "In", "In", "In", "O", "O", "O", "O", "O", "O", "O", "O", "O", "F", "F", "F", "F", "F", "F"], "positions": [[5.206, 8.733, 2.0], [12.12, 3.526, 2.0], [4.151, 0.143, 2.001], [1.662, 9.144, 2.285], [-1.592, 9.274, 2.285], [-0.077, 6.39, 2.285], [0.23, 12.391, 2.653], [3.451, 6.006, 2.653], [-3.689, 6.41, 2.653], [7.274, 6.145, 2.839], [8.844, 3.03, 2.839], [5.36, 3.228, 2.839], [8.93, 9.038, 2.889], [10.521, 0.148, 2.889], [2.026, 3.216, 2.889], [3.485, 8.084, 3.189], [-1.586, 11.382, 3.19], [-1.907, 5.341, 3.19], [5.366, 5.315, 3.258], [9.079, 5.097, 3.258], [7.034, 1.99, 3.258], [10.812, 2.217, 3.339], [6.994, 8.256, 3.339], [3.672, 1.93, 3.34], [-0.003, 8.269, 3.432], [1.789, 11.287, 3.535], [1.715, 5.209, 3.535], [-3.512, 8.311, 3.536], [-5.401, 10.977, 3.654], [5.042, 11.591, 3.654], [0.352, 2.24, 3.654], [12.827, 1.309, 3.797], [6.772, 10.455, 3.797], [1.878, 0.639, 3.798], [3.502, 10.012, 4.106], [-3.265, 10.432, 4.107], [-0.246, 4.362, 4.107], [5.2, 7.438, 4.201], [5.278, 0.785, 4.202], [11.001, 4.179, 4.202], [1.661, 7.307, 4.317], [-0.001, 10.191, 4.318], [-1.668, 7.31, 4.318], [7.315, 2.242, 5.343], [5.44, 4.944, 5.343], [8.718, 5.217, 5.343], [10.549, 1.846, 5.556], [3.481, 2.341, 5.555], [7.445, 8.213, 5.557], [1.931, 4.874, 5.725], [-3.91, 8.291, 5.726], [1.971, 11.643, 5.726], [0.288, 2.02, 5.845], [5.263, 11.647, 5.846], [-5.562, 11.14, 5.845], [10.494, 4.055, 6.22], [5.423, 1.284, 6.221], [5.559, 7.062, 6.22], [6.885, 10.179, 6.18], [2.06, 0.874, 6.178], [12.531, 1.349, 6.181], [7.156, 4.134, 6.396], [-0.005, 4.139, 6.332], [3.574, 10.332, 6.331], [-3.58, 10.335, 6.331], [3.82, 4.212, 6.503], [8.756, 1.206, 6.505], [8.897, 6.981, 6.505], [1.785, 6.924, 6.49], [0.271, 10.49, 6.49], [-2.061, 7.394, 6.49], [1.89, 9.024, 6.821], [-0.294, 6.254, 6.819], [-1.603, 9.532, 6.819], [-3.259, 12.371, 6.962], [5.179, 9.038, 6.965], [-1.929, 3.397, 6.964], [3.76, 6.425, 7.159], [10.843, 5.932, 7.16], [6.876, 0.046, 7.16], [5.596, 3.034, 7.418], [8.889, 3.331, 7.416], [6.988, 6.034, 7.418], [1.663, 0.974, 8.331], [7.171, 10.476, 8.333], [12.649, 0.957, 8.335], [3.332, 4.08, 8.514], [9.026, 7.476, 8.515], [9.12, 0.849, 8.516], [0.252, 3.928, 8.559], [-3.889, 10.218, 8.56], [3.631, 10.661, 8.559], [-1.872, 7.63, 8.867], [0.38, 10.211, 8.868], [1.489, 6.97, 8.869], [-0.351, 6.034, 9.022], [2.11, 9.087, 9.025], [-1.764, 9.691, 9.021], [-3.663, 12.354, 9.148], [-1.71, 3.058, 9.149], [5.367, 9.398, 9.15], [0.0, 0.0, 9.198], [10.649, 6.344, 9.374], [7.328, 0.008, 9.374], [3.503, 6.053, 9.375], [7.277, 6.283, 9.511], [5.237, 3.161, 9.512], [8.961, 2.958, 9.51], [1.893, 2.926, 9.5], [8.748, 9.3, 9.498], [10.84, 0.178, 9.499], [-2.017, 5.056, 9.812], [3.792, 8.132, 9.814], [-1.778, 11.624, 9.811], [8.964, 5.052, 9.93], [5.462, 5.238, 9.932], [7.052, 2.115, 9.931], [10.893, 2.252, 10.071], [3.662, 1.842, 10.071], [6.925, 8.309, 10.072], [0.058, 1.88, 10.384], [5.51, 11.503, 10.381], [-5.558, 11.425, 10.381], [-4.126, 8.145, 10.701], [2.173, 4.757, 10.702], [1.957, 11.904, 10.701]], "held_atoms": [0, 1, 2, 3, 4, 5, 6, 7, 8, 9, 10, 11, 12, 13, 14, 15, 16, 17, 18, 19, 20, 21, 22, 23, 24, 25, 26, 27, 28, 29, 30, 31, 32, 33, 34, 35, 36, 37, 38, 39, 40, 41, 42], "kicked_atoms": [101, 120], "direction_of_the_kick": [0, 0, 1], "moves_of_over_0.2_Å_by_the_end_of_the_trial_at_12.94_eV": {"In 64": [-0.1, 0.01, 0.25], "O 74": [-0.23, 0.11, 0.28], "O 83": [-0.08, -0.11, 1.39], "O 84": [0.01, -0.21, 0.13], "O 90": [-0.04, 0.07, 0.27], "In 98": [0.0, 0.16, 0.45], "In 99": [-0.12, -0.04, -0.19], "In 101": [0.32, -0.52, 4.98], "In 103": [-0.15, 0.1, 0.17], "In 106": [0.2, 0.12, -0.02], "In 108": [0.15, -0.04, 0.42], "O 113": [-0.02, -0.06, 0.31], "O 118": [0.37, 0.15, 0.27], "F 120": [1.23, -2.28, 5.49], "F 121": [0.83, 1.9, 3.08], "F 122": [-0.48, -0.58, 2.55], "F 124": [0.11, -0.08, 0.3], "F 125": [-0.16, 0.08, 0.13]}}, "run_times": ["r²SCAN relaxation in VASP (126 atoms): 1,113 s on 32 vCPUs (AMD EPYC).", "single point in VASP (r²SCAN), 6 runs (122 to 126 atoms): 167 to 1,971 s each on 32 vCPUs (AMD EPYC, Intel Xeon).", "single points of a free atom or molecule in VASP, in several spin states (r²SCAN), 3 runs (2 to 4 atoms): 58 to 95 s each on 16 vCPUs (AMD EPYC).", "a leg of a r²SCAN trajectory in VASP, 11 runs (126 atoms): 316 to 4,971 s each on 32 vCPUs (AMD EPYC, Intel Xeon).", "single points in VASP (r²SCAN, r²SCAN+rVV10, PBEsol, RPBE), 2 runs (124 to 126 atoms): 310 to 1,042 s each on 32 vCPUs (AMD EPYC).", "single points of a free atom or molecule in VASP, in several spin states (r²SCAN, r²SCAN+rVV10, PBEsol, RPBE) (2 atoms): 69 s on 16 vCPUs (Intel Xeon).", "r²SCAN single point in VASP, with Bader's charges by critic2 (126 atoms): 297 s on 32 vCPUs (AMD EPYC).", "single points in VASP (r²SCAN, HSE06), 2 runs (124 to 126 atoms): 1,625 to 4,139 s each on 32 vCPUs (AMD EPYC, Intel Xeon).", "single points of a free atom or molecule in VASP, in several spin states (r²SCAN, HSE06) (2 atoms): 75 s on 16 vCPUs (AMD EPYC)."]}